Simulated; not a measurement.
{"formula": "Ag2Zn(CO3)2", "space_group": "R-3", "property": "band gap under pressure", "method": {"name": "r²SCAN, from cells of slightly less and more volume with the shape and atoms relaxed, at 0 K", "program": "dft", "known_error": "In our tests of r²SCAN on nine mostly stiff crystals without moments, the gap's dE/d ln V was on average 1.0 eV from the measured one and its dE/dP 7 meV per GPa, though a soft crystal's error per GPa can be many times that."}, "notes": ["The remaining notes are on the crystal's structure and ground state.", "r²SCAN puts Cu's and Ag's filled d levels too high, so such a compound's gap is typically 0.8 to 1.5 eV too narrow, and can close."], "values": {"gap_slope_with_pressure_meV_per_GPa": 27.1, "gap_slope_with_log_volume_eV": -2.56, "least_direct_gap_slope_with_log_volume_eV": -1.74, "hydrostatic_bulk_modulus_GPa": 94.5}, "structure": {"cell": {"a": 4.954, "c": 17.21}, "sites": [["Ag", "6c", 0, 0, 0.1937], ["Zn", "3a", 0, 0, 0], ["C", "6c", 0, 0, 0.4036], ["O", "18f", 0.0585, 0.2842, 0.5949]], "relaxed_in": "r²SCAN", "starting_structure": "a calculated one, made by putting other elements into a structure from the Materials Project or the Crystallography Open Database and relaxing it with the learned potential PET-OMat"}, "ground_state": {"method": "r²SCAN", "program": "dft", "energy_above_hull_meV_per_atom": 35, "band_gap_eV": 1.83, "magnetic_order": "none"}, "notes_on_the_results": {"notes": ["With 2% less and more volume (steps of 0.02 in ln V), and the shape and atoms relaxed, the pressure changes by +1.99 and −1.79 GPa, which is a bulk modulus of 94.5 GPa. Each 1% of volume changes a by 0.16% and c by 0.68%.", "The r²SCAN gap changes by +49 meV when squeezed and by −53 meV when stretched, so dE/d ln V is −2.56 eV and dE/dP is 27.1 meV per GPa.", "The least direct gap changes by +33 meV when squeezed and by −37 meV when stretched, so its dE/d ln V is −1.74 eV and its dE/dP is 18.4 meV per GPa."]}, "run_times": {"this_property": ["r²SCAN relaxation in a fixed cell, 5 runs (11 atoms, 320 k-points): from 7 s (1 step) to 12 s (4 steps) on 16 vCPUs (AMD EPYC), summing to 50 s.", "r²SCAN single point with band energies, 3 runs (11 atoms, 81 k-points, bands at 50 k-points): 8 s each on 4 vCPUs (AMD EPYC), summing to 24 s.", "Together these used 15 vCPU-minutes."]}}